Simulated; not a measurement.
{"material": "amorphous Ge₂₇Sb₁₈Te₅₅", "nominal_atomic_percent": {"Ge": 27.0, "Sb": 18.0, "Te": 55.0}, "how_its_cells_were_made": "A learned potential (a NEP) cooled 6 melts of about 100 atoms (starting temperature 1200 K) at 2.1 to 6.3 K/ps, under 0.3 GPa, and another, PET-MAD, annealed them. VASP, in r²SCAN+rVV10 without spin, then relaxed each glass's atoms and volume at 0 K. The melts were cooled under a load, which was chosen to bring six trial glasses near their measured densities. So fast a quench leaves more disorder than a real glass has, and the composition may really crystallise or unmix.", "cells": 4, "density": {"method": "The volume that VASP's r²SCAN+rVV10 gave after the learned potential's quench.", "known_error": "It was about 4% under the measured density in 32 chalcogenide glasses and films.", "g_per_cm3": 5.62}, "thermal_conductivity": {"method": "Calculated by the harmonic theory of Allen and Feldman, in r²SCAN+rVV10 without spin, by our plane-wave PAW DFT code. That relaxed each cell's atoms again at its volume, to 0.003 eV/Å, and found its force constants by perturbation theory, at 300 eV and Γ. They were interpolated to 4×4×4 wavevectors. The long-ranged forces of the Born charges are left out in every cell, where the filled and empty levels at that k-point, which may be a defect's, lie within 0.5 eV, and the levels there are smeared by 0.05 eV. A mode's diffusivity sums its couplings to the others by the heat flux, and we gave that sum's delta function a Gaussian's standard deviation of 0.29 to 0.3 meV, which is four spacings of the lower half of the modes. The modes have Bose–Einstein statistics, and the structure is frozen at every temperature. Anharmonicity, the long free paths of sound waves, any electrons' heat and a film's interfaces are left out.", "known_error": "It usually reads low, and it failed its check on changes. For about 35 chalcogenide glasses and films at room temperature, it gave a median of about 0.75 of the measured value, and 0.6 to 1.15 for eight in ten. Most bulk selenides read about 0.7, as did Ge₂Sb₂Te₅, the best-measured film, while one laboratory's films and two Te-rich glasses mostly read high. It followed the changes among bulk Ge–Ga–Se glasses, but among like tellurides it did worse than assuming none. Other temperatures are unchecked, and many such glasses soften or crystallise below 600 K.", "numerical_tests": "In tests on about ten chalcogenide cells, another k-point moved the value at 300 K by up to 4%, and the recommended 500 eV by about 1% at most. Leaving out the Born charges' forces lowered it by 2 to 6%. VASP's force constants, with our own sum, gave 7% more in one cell. Twice the atoms moved GeSe₂'s by −1 ± 3%.", "cautions": ["Some of these results are doubtful; see the notes after them."], "at_300_k_w_per_m_k": 0.157, "its_standard_error_over_the_cells": 0.006, "by_cell_at_300_k_w_per_m_k": {"1": 0.148, "2": 0.169, "3": 0.164, "4": 0.146}, "thermal_diffusivity_at_300_k_mm2_per_s": 0.128, "by_temperature_w_per_m_k": {"100 K": 0.147, "150 K": 0.153, "200 K": 0.155, "250 K": 0.156, "300 K": 0.157, "400 K": 0.158, "500 K": 0.158, "600 K": 0.158}, "notes_on_the_results": {"cautions": ["In cell 4, some interpolated modes away from Γ are imaginary, and are left out."]}}, "minimum_thermal_conductivity": {"method": "Cahill and Pohl's formula, for comparison, with the speeds of sound from Voigt's averages of VASP's r²SCAN+rVV10 elastic constants. For those a learned potential proposed how the ions follow a strain.", "known_error": "It reads high. For about 35 chalcogenides, the value at 300 K was a median 1.3 times the measured one, and 1.1 to 2.1 for eight in ten. Such cells' Young's moduli average about 14% under the measured ones, so the speeds are probably a little low.", "longitudinal_and_transverse_speeds_km_per_s": [2.38, 1.29], "at_300_k_w_per_m_k": 0.26, "at_high_temperature_w_per_m_k": 0.27}, "thermodynamics": {"method": "Our harmonic sums over the same r²SCAN+rVV10 modes of our DFT code, at constant volume.", "known_error": "They weren't checked against measurements. They leave out anharmonicity, expansion, the glass transition and the configurational entropy.", "heat_capacity_j_per_g_k": {"100 K": 0.182, "150 K": 0.202, "200 K": 0.211, "250 K": 0.215, "300 K": 0.218, "400 K": 0.22, "500 K": 0.221, "600 K": 0.222}, "vibrational_entropy_at_300_k_j_per_k_and_mole_of_atoms": 47.9, "zero_point_energy_mev_per_atom": 19.0}, "vibrations": {"method": "Our sums over the same harmonic r²SCAN+rVV10 modes and Allen–Feldman diffusivities of our DFT code, with the cells pooled. A participation ratio is 1 where all atoms share a mode's energy equally.", "known_error": "They weren't checked against measurements. In four cells of various glasses, VASP's wavenumbers agreed within about 5 cm⁻¹ (root mean square). So small a cell describes the lowest band poorly, and overstates a localised mode's participation ratio.", "columns": ["per cent of the modes", "their mean diffusivity in mm²/s", "per cent of the conductivity at 300 K", "their mean participation ratio at Γ"], "by_wavenumber_per_cm": {"0 to 20": [2.8, 0.523, 11.5, 0.43], "20 to 40": [11.3, 0.284, 25.6, 0.48], "40 to 60": [15.9, 0.199, 25.2, 0.5], "60 to 80": [14.9, 0.146, 17.2, 0.47], "80 to 100": [10.4, 0.095, 7.8, 0.33], "100 to 120": [7.1, 0.058, 3.2, 0.2], "120 to 140": [8.5, 0.052, 3.4, 0.23], "140 to 160": [9.6, 0.048, 3.5, 0.23], "160 to 180": [8.9, 0.031, 2.1, 0.16], "180 to 200": [4.1, 0.007, 0.2, 0.05], "200 to 220": [3.4, 0.006, 0.1, 0.05], "220 to 240": [2.7, 0.004, 0.1, 0.03], "240 to 260": [0.3, 0.0, 0.0, 0.03], "260 to 280": [0.2, 0.0, 0.0, 0.02]}}, "notes_on_the_results": {"remarks": ["4 of the 6 melts showed Bragg peaks at first, and ended amorphous only when cooled again, faster.", "2 of the 6 melts ended with crystallites or stacked layers, and are left out."]}, "run_times": ["r²SCAN+rVV10 relaxation, perturbation theory and Allen–Feldman sums in our DFT code, 4 runs (100 atoms): 2,595 to 3,035 s each on 16 vCPUs (AMD EPYC)."]}